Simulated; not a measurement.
{"formula": "Cu2BeGeTe4", "space_group": "I-4", "property": "band gap under pressure", "method": {"name": "r²SCAN+rVV10, from cells of slightly less and more volume with the shape and atoms relaxed, at 0 K", "program": "dft", "known_error": "In our tests of r²SCAN on nine mostly stiff crystals without moments, the gap's dE/d ln V was on average 1.0 eV from the measured one and its dE/dP 7 meV per GPa, though a soft crystal's error per GPa can be many times that."}, "notes": ["The remaining notes are on the crystal's structure and ground state.", "r²SCAN+rVV10 puts Cu's and Ag's filled d levels too high, so such a compound's gap is typically 0.6 to 1.1 eV too narrow, and can close.", "With spin–orbit coupling a gap in r²SCAN+rVV10 is usually too narrow, so it needn't be nearer the real one than the gap without."], "caution": "Some of these results are doubtful; see the notes after them.", "values": {"gap_slope_with_pressure_meV_per_GPa": 28.5, "gap_slope_with_log_volume_eV": -1.7, "least_direct_gap_slope_with_log_volume_eV": -2.69, "hydrostatic_bulk_modulus_GPa": 59.7}, "structure": {"cell": {"a": 5.9, "c": 11.6}, "sites": [["Cu", "2a", 0, 0, 0], ["Cu", "2c", 0, 0.5, 0.25], ["Be", "2b", 0, 0, 0.5], ["Ge", "2d", 0, 0.5, 0.75], ["Te", "8g", 0.237, 0.2483, 0.3821]], "relaxed_in": "r²SCAN+rVV10", "starting_structure": "a calculated one, made by putting other elements into a structure from the Materials Project or the Crystallography Open Database and relaxing it with the learned potential PET-OMat"}, "ground_state": {"method": "r²SCAN+rVV10", "program": "dft", "energy_above_hull_meV_per_atom": 10, "band_gap_eV": 0.18, "band_gap_with_spin_orbit_eV": 0.0, "magnetic_order": "none"}, "notes_on_the_results": {"notes": ["With 1% less and more volume (steps of 0.01 in ln V), and the shape and atoms relaxed, the pressure changes by +0.61 and −0.58 GPa, which is a bulk modulus of 59.7 GPa. Each 1% of volume changes a by 0.33% and c by 0.34%.", "The r²SCAN+rVV10 gap changes by +18 meV when squeezed and by −16 meV when stretched, so dE/d ln V is −1.70 eV and dE/dP is 28.5 meV per GPa.", "The least direct gap changes by +27 meV when squeezed and by −27 meV when stretched, so its dE/d ln V is −2.69 eV and its dE/dP is 45.1 meV per GPa.", "Spin–orbit coupling closes the gap in r²SCAN+rVV10, so these values, which leave it out, may be far off."]}, "run_times": {"this_property": ["r²SCAN+rVV10 relaxation in a fixed cell, 5 runs (8 atoms, 200 k-points): from 12 s (1 step) to 41 s (3 steps) on 16 vCPUs, summing to 1.9 min.", "r²SCAN+rVV10 single point with band energies, 3 runs (8 atoms, 128 k-points, bands at 97 k-points): 11 to 17 s each on 16 vCPUs, summing to 45 s.", "Together these used 42 vCPU-minutes."]}}